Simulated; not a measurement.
{"formula": "RbPdRhF6", "space_group": "Imma", "property": "magnetic ordering temperature, exchange couplings and magnons", "method": {"name": "r²SCAN fit to collinear orders' energies, with a classical Monte Carlo", "program": "The DFT code and UppASD 6.0.2", "known_error": "On insulators in our tests, it came within a quarter of the measured ordering temperature for 8 of 17, and was mostly too high."}, "notes": ["The couplings are from the energies of collinear orders, with the relaxed crystal held. 14 runs were made, in cells of up to 36 atoms. The k-meshes have 18 to 27 points.", "The magnons are from linear spin-wave theory without anisotropy.", "The Curie–Weiss temperature is much rougher than an ordering temperature, and can have the wrong sign where couplings compete.", "A coupling's neighbours are the number of such pairs that an atom of its first site has, on average.", "With the same couplings, quantum spins S would have mean-field and Curie–Weiss temperatures (S + 1)/S times as large as these classical ones.", "The remaining notes are on the crystal's structure and ground state.", "r²SCAN can choose the wrong magnetic order, or give one to a crystal that really has none."], "caution": "The crystal's structure or ground state is in some doubt; see the notes after the results.", "values": {"neel_temperature_K": 40, "mean_field_temperature_K": 56, "curie_weiss_temperature_K": -10, "model_keeps_the_order": true, "magnon_bandwidth_meV": 21, "fastest_magnon_speed_km_per_s": 6.4, "slowest_magnon_speed_km_per_s": 4.2, "mean_spins_with_what_they_induce_μB": {"Pd": 2.0}, "chief_couplings": [{"pair": "Pd–Pd", "distance_Å": 3.74, "neighbours": 2, "spins": "opposed", "J_meV": -4.05}, {"pair": "Pd–Pd", "distance_Å": 6.46, "neighbours": 4, "spins": "opposed", "J_meV": -0.13}, {"pair": "Pd–Pd", "distance_Å": 7.47, "neighbours": 4, "spins": "parallel", "J_meV": 1.44}, {"pair": "Pd–Pd", "distance_Å": 7.47, "neighbours": 2, "spins": "parallel", "J_meV": 0.09}]}, "structure": {"cell": {"a": 7.474, "b": 7.463, "c": 10.558}, "sites": [["Rb", "4e", 0, 0.25, 0.6246], ["Pd", "4c", 0.25, 0.25, 0.25], ["Rh", "4a", 0, 0, 0], ["F", "4e", 0, 0.25, 0.3482], ["F", "4e", 0, 0.25, 0.9365], ["F", "16j", 0.193, 0.0257, 0.126]], "relaxed_in": "r²SCAN", "starting_structure": "a calculated one from the Alexandria database"}, "ground_state": {"method": "r²SCAN", "program": "dft", "energy_above_hull_meV_per_atom": 12, "magnetic_order": "antiferromagnetic"}, "notes_on_the_results": {"notes": ["They are fitted to E = −Σ J e·e over pairs of unit vectors, so a positive J favours parallel spins. There are 6 couplings, out to 7.5 Å, which take in those of longer bonds. Of the couplings, 2 are too small to tell from none, and taken as none. The fit misses the energies by 0.02 meV per spin, where those energies span 14 meV per spin.", "All of one atom's couplings add up to: Pd +14.6 meV. In such a sum each counts as positive where it favours this order. In the model, parallel spins lie 8.6 meV per spin above this order, with the structure held.", "In the model this order is stable against every small turn, so no spiral, canting or other order lies lower.", "The remaining notes are on the crystal's structure and ground state.", "Without a U, the gap in r²SCAN of a compound with moments on an open d shell can be several times too narrow."]}, "run_times": {"this_property": ["r²SCAN single point, 2 runs (18 atoms, 3×3×3 k-mesh, spin-polarised): 19 to 23 s each on 4 vCPUs (Intel Xeon).", "r²SCAN single point, 12 runs (36 atoms, spin-polarised): from 11 s to 61 s (both of those: 18 k-points) on 16 vCPUs (Intel Xeon), summing to 4.8 min.", "UppASD, classical Heisenberg Monte Carlo temperature scan with the model's ground state and spin waves (2 spins and 12 couplings per cell, supercells of some thousands of spins): 16 s on 16 vCPUs (AMD EPYC).", "Together these used 84 vCPU-minutes."]}}